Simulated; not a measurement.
{"formula": "Ti2Rh9Cu", "space_group": "P4/mmm", "property": "plasma frequency and Fermi velocity", "method": {"name": "r²SCAN", "program": "The DFT code and BoltzTraP2 26.3.1", "known_error": "In our tests on 28 metals, its plasma frequencies missed the measured ones by 13% in the median and were mostly too high, most of all in the magnets Fe and FeSn, at 1.7 and 2.6 times the measured."}, "notes": ["BoltzTraP2 interpolated the bands from 5325 irreducible k-points. The sums over the Fermi surface are at 300 K, without spin–orbit coupling. The plasma frequency is Drude's, unscreened. All electrons are taken to have one mean free path λ, which isn't calculated. Correlations that make electrons heavier are left out."], "values": {"plasma_frequency_eV": 4.91, "rms_fermi_velocity_1e5_m_per_s": 4.05, "resistivity_times_mean_free_path_1e-16_ohm_m2": 9.38, "lowest_plasma_frequency_eV": 4.17, "highest_plasma_frequency_eV": 5.24, "resistivity_times_mean_free_path_along_best_axis_1e-16_ohm_m2": 8.42, "resistivity_times_mean_free_path_along_worst_axis_1e-16_ohm_m2": 12.2}, "structure": {"cell": {"a": 3.802, "c": 11.4}, "sites": [["Ti", "2g", 0, 0, 0.3309], ["Rh", "1c", 0.5, 0.5, 0], ["Rh", "2e", 0, 0.5, 0.5], ["Rh", "2h", 0.5, 0.5, 0.3327], ["Rh", "4i", 0, 0.5, 0.1651], ["Cu", "1a", 0, 0, 0]], "relaxed_in": "r²SCAN", "starting_structure": "a calculated one from the Alexandria database"}, "ground_state": {"method": "r²SCAN", "program": "dft", "energy_above_hull_meV_per_atom": 22, "magnetic_order": "none"}, "notes_on_the_results": {"notes": ["The plasma frequency is 5.24 eV in the ab plane and 4.17 along c, with a root mean square of 4.91. On their own k-mesh, these sums have 0.77 states per eV and atom at the Fermi level.", "The resistivity times λ is 8.42 × 10⁻¹⁶ Ω m² in the ab plane and 12.2 along c, with a harmonic mean of 9.38."]}, "run_times": {"this_property": ["r²SCAN single point with band energies (12 atoms, 256 k-points, bands at 56 k-points): 23 s on 4 vCPUs (AMD EPYC).", "r²SCAN single point with band energies, 18 runs (12 atoms, 256 k-points): from 11 s (bands at 126 k-points) to 30 s (bands at 761 k-points) on 16 vCPUs, summing to 6.9 min.", "BoltzTraP2, band interpolation and Boltzmann transport, 5 runs (12 atoms, 15 bands): from 6 s (56 irreducible k-points) to 42 s (1,944 irreducible k-points) on 4 vCPUs (AMD EPYC), summing to 76 s.", "BoltzTraP2, band interpolation and Boltzmann transport (12 atoms, 15 bands, 5,325 irreducible k-points): 2.5 min on 32 vCPUs (AMD EPYC).", "Together these used 3.3 vCPU-hours."]}}